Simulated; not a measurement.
{"material": "P6₃/mmc Tm(0001) on Pm-3m AuZn(110)", "family": "joints between two conductors", "design": {"substrate": "AuZn", "film": "Tm", "fit": 1}, "method": "One abrupt interface between two stoichiometric slabs in vacuum, at 0 K, with the film strained to the substrate. Indices are on the axes of each space group's standard setting. Each crystal was relaxed beforehand in r²SCAN+rVV10 in VASP. The learned potential PET-MAD ranked its faces and endings, and with D3 chose the arrangement, and but for magnetic metals and some other magnets set the film's thinning and inner displacements and each slab's far face, which DFT holds as they are. r²SCAN+rVV10 in our DFT code (PAW, 480 eV, dipole correction) relaxed up to 6 Å on each side of the interface, and the same atoms of each slab alone, for up to three pairs of endings. The values are those of the pair with the highest work of separation less the cost of its two cuts, which is the potential's less what the bare slabs gain in DFT.", "check_against_measurements": {"summary": "The works were compared with published values for 30 pairs. The 6 pairs of solid elements, whose values rest on estimated surface energies, were 0.27 J/m² off (root mean square), but the 24 of a metal on a carbide, nitride or boride, mostly measured as liquid drops and then raised by 28% (the median by which the solid metals' calculated surface energies exceed their liquids' measured surface tensions), were 1.3 J/m² too high on average, and their differences hardly beat predicting none (1.15 against 1.26 J/m²). The work functions of 41 faces, nearly all of elements, were 0.31 eV off, and 0.11 eV too low on average. Works between other compounds, and the distance, are unchecked. About a fifth of the library was added after this comparison: most of its magnets, ordered alloys and semimetals, every crystal of over 24 atoms, and those with Pr, Nd or a noble gas.", "properties": {"work of separation": {"bar": "missed, with an error in a change of 1.18 J/m², against a bar of 0.45 and 1.44 for predicting no change", "least_change_taken_as_resolved": "1.45 J/m²"}, "contact potential": {"bar": "missed, with an error in a change of 0.41 eV, against a bar of 0.30 and 0.82 for predicting no change", "least_change_taken_as_resolved": "0.45 eV"}}}, "warnings": ["The 4f electrons of Tm are held in the core, as for a trivalent atom, by pslibrary's PAW files with an added f projector that was set by agreement with VASP.", "Nothing tests how far the two crystals would react in time, or whether this interface could be grown. Other faces, endings or oxygen contents can give very different values."], "caution": "Some of these results are doubtful; see the notes after them.", "substrate": {"formula": "AuZn", "space_group": "Pm-3m", "lattice_lengths_A": [3.14, 3.14, 3.14], "face": "(110)", "cells_in_the_ending": 1, "outer_planes_before_relaxing": "AuZn, AuZn at 2.2 Å", "on_the_relaxed_bare_face": "each element's outermost atom lies at a depth of 0.0 Å for Zn and 0.1 Å for Au", "bare_work_function_eV": 4.95}, "film": {"formula": "Tm", "space_group": "P6_3/mmc", "lattice_lengths_A": [3.548, 3.548, 5.491], "face": "(0001)", "cells_in_the_ending": 1, "outer_planes_before_relaxing": "Tm, Tm at 2.7 Å", "note": "The lattice lengths are the unstrained crystal's, and the bare levels the strained film's.", "bare_work_function_eV": 3.37}, "fit": "5 cells of Tm(0001) on 4 of AuZn(110), with [1-100] along [001], in 55.8 Å² and 73 atoms; the film is strained by +2.2% and +0.1% in the plane and −0.9% along its normal", "values": {"work_of_separation_J_per_m2": 3.24, "shortest_distance_across_A": 2.82, "contact_potential_eV": -1.58}, "standard_errors": {}, "definitions": {"work_of_separation_J_per_m2": "The energy to part the interface into two relaxed slabs, with the film still strained.", "shortest_distance_across_A": "The shortest distance between an atom of the substrate and one of the film.", "contact_potential_eV": "The film's work function less the substrate's, on the bare faces that join."}, "search": ["the learned potential PET-MAD, with D3's dispersion, relaxed 32 placings, and has a work of separation of 3.01 J/m² for this one", "AuZn ends, before relaxing and in one cell of its face, in AuZn, AuZn at 2.2 Å", "Tm ends, before relaxing and in one cell of its face, in Tm, Tm at 2.7 Å", "the potential has no spin, and was given Y in place of Tm"], "other_endings": [], "bonding": "shortest distance across 2.82 Å (Tm–Au, the film's atom first); contacts within 1.17 times their covalent radii and 0.7 Å of both atoms' shortest: Tm–Au 17.9 per nm² at 2.82–3.01 Å, Tm–Zn 16.1 per nm² at 2.97–3.33 Å", "structure": {"cell_A": [[-6.28, 0.0, 0.0], [-3.14, -8.881, 0.0], [0.0, 0.0, 38.4]], "symbols": "Au Zn Au Zn Au Zn Au Zn Au Zn Au Zn Au Zn Au Zn Au Zn Au Zn Au Zn Au Zn Au Zn Au Zn Au Zn Au Zn Au Zn Au Zn Au Zn Au Zn Au Zn Au Zn Au Zn Au Zn Tm Tm Tm Tm Tm Tm Tm Tm Tm Tm Tm Tm Tm Tm Tm Tm Tm Tm Tm Tm Tm Tm Tm Tm Tm", "substrate_atoms": 48, "positions_from_the_learned_potential_A": [[-6.28, -2.22, 6.75], [-4.71, -4.44, 6.66], [-6.28, -4.44, 8.96], [-4.71, -2.22, 8.93], [-6.28, -2.22, 11.15], [-4.71, -4.44, 11.15], [-6.27, -4.47, 13.38], [-4.77, -2.22, 13.27], [-6.24, -2.21, 15.55], [-4.71, -4.42, 15.65], [-6.17, -3.92, 18.1], [-4.27, -2.21, 17.74], [-3.14, -2.22, 6.75], [-1.57, -4.44, 6.66], [-3.14, -4.44, 8.96], [-1.57, -2.22, 8.93], [-3.14, -2.22, 11.15], [-1.57, -4.44, 11.15], [-3.14, -4.45, 13.35], [-1.51, -2.22, 13.31], [-3.19, -2.21, 15.31], [-7.81, -4.43, 15.6], [-2.62, -4.79, 18.09], [-1.82, -2.23, 17.48], [-6.28, -6.66, 6.75], [-1.57, -0.0, 6.66], [-3.14, -0.0, 8.96], [-4.71, -6.66, 8.93], [-6.28, -6.66, 11.15], [-1.57, 0.0, 11.15], [-6.28, -8.86, 13.35], [-4.71, -6.66, 13.38], [-6.3, -6.69, 15.6], [-4.67, -8.88, 15.59], [-5.77, -8.54, 18.08], [-4.85, -6.12, 17.75], [-3.14, -6.66, 6.75], [-4.71, -0.0, 6.66], [-6.28, -0.0, 8.96], [-7.85, -6.66, 8.93], [-3.14, -6.66, 11.15], [-4.71, 0.0, 11.15], [-9.41, -8.84, 13.38], [-7.85, -6.65, 13.38], [-3.15, -6.62, 15.61], [-4.71, -0.01, 15.66], [-6.18, -0.53, 18.1], [-8.0, -7.21, 17.78], [-0.93, -2.22, 31.74], [-2.0, -0.43, 28.98], [-0.94, -2.2, 26.11], [-1.99, -0.42, 23.22], [-0.99, -2.22, 20.34], [-4.07, -3.99, 31.74], [-5.14, -2.21, 28.98], [-4.08, -3.98, 26.11], [-5.15, -2.2, 23.23], [-4.13, -3.99, 20.38], [-4.07, -7.55, 31.74], [-5.14, -5.76, 28.98], [-4.08, -7.53, 26.11], [-5.12, -5.77, 23.21], [-3.97, -7.54, 20.29], [-7.21, -5.77, 31.74], [-2.0, -3.98, 28.98], [-7.22, -5.76, 26.11], [-1.99, -3.99, 23.23], [-7.11, -5.76, 20.3], [-4.07, -0.44, 31.74], [-8.28, -7.54, 28.98], [-4.08, -0.43, 26.11], [-8.27, -7.52, 23.22], [-4.14, -0.43, 20.38]], "relaxed_positions_A": [[-6.28, -2.22, 6.75], [-4.71, -4.44, 6.66], [-6.28, -4.44, 8.96], [-4.71, -2.22, 8.93], [-6.28, -2.22, 11.15], [-4.71, -4.44, 11.15], [-6.29, -4.51, 13.41], [-4.79, -2.22, 13.28], [-6.24, -2.2, 15.55], [-4.73, -4.42, 15.67], [-6.17, -3.84, 18.16], [-4.22, -2.21, 17.84], [-3.14, -2.22, 6.75], [-1.57, -4.44, 6.66], [-3.14, -4.44, 8.96], [-1.57, -2.22, 8.93], [-3.14, -2.22, 11.15], [-1.57, -4.44, 11.15], [-3.15, -4.43, 13.36], [-1.51, -2.22, 13.33], [-3.24, -2.2, 15.35], [-7.79, -4.42, 15.67], [-2.57, -4.83, 18.16], [-1.83, -2.22, 17.48], [-6.28, -6.66, 6.75], [-1.57, -0.0, 6.66], [-3.14, -0.0, 8.96], [-4.71, -6.66, 8.93], [-6.28, -6.66, 11.15], [-1.57, 0.0, 11.15], [-6.28, -8.86, 13.35], [-4.69, -6.66, 13.41], [-6.3, -6.71, 15.65], [-4.66, -8.87, 15.66], [-5.72, -8.48, 18.16], [-4.88, -6.03, 17.83], [-3.14, -6.66, 6.75], [-4.71, -0.0, 6.66], [-6.28, -0.0, 8.96], [-7.85, -6.66, 8.93], [-3.14, -6.66, 11.15], [-4.71, 0.0, 11.15], [-9.43, -8.84, 13.41], [-7.87, -6.66, 13.41], [-3.15, -6.58, 15.66], [-4.73, 0.01, 15.66], [-6.18, -0.59, 18.17], [-8.03, -7.28, 17.83], [-0.88, -2.22, 31.44], [-1.95, -0.43, 28.69], [-0.88, -2.21, 25.81], [-1.95, -0.43, 23.12], [-1.01, -2.22, 20.34], [-4.02, -4.0, 31.44], [-5.09, -2.21, 28.69], [-4.02, -3.98, 25.81], [-5.12, -2.22, 23.12], [-4.13, -4.01, 20.35], [-4.02, -7.55, 31.44], [-5.09, -5.76, 28.69], [-4.02, -7.54, 25.81], [-5.09, -5.79, 23.09], [-3.9, -7.53, 20.24], [-7.16, -5.77, 31.44], [-1.95, -3.99, 28.69], [-7.16, -5.76, 25.81], [-1.95, -4.01, 23.11], [-7.04, -5.79, 20.23], [-4.02, -0.45, 31.44], [-8.23, -7.54, 28.69], [-4.02, -0.43, 25.81], [-8.23, -7.53, 23.1], [-4.13, -0.42, 20.36]], "largest_force_eV_per_A": 0.023}, "notes_on_the_results": {"known_limit": "Where our DFT code holds a lanthanide's 4f shell in the core, it uses pslibrary's PAW files with an added f projector. That projector was set by agreement with VASP, so a repeat in VASP isn't wholly independent. "}, "run_times": ["structure search with the learned potential PET-MAD and D3 (73 atoms): 130 s on 16 vCPUs (AMD EPYC).", "r²SCAN+rVV10 relaxation of a slab in our DFT code, 3 runs (25 to 73 atoms): 60 to 210 s each on 16 vCPUs (AMD EPYC).", "r²SCAN+rVV10 single point of a slab in our DFT code, 3 runs (25 to 73 atoms): 34 to 153 s each on 16 vCPUs (AMD EPYC, Intel Xeon)."]}